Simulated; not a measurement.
{"formula": "SrZr(PO4)2", "space_group": "P-1", "property": "band gap under pressure", "method": {"name": "r²SCAN, from cells of slightly less and more volume with the shape and atoms relaxed, at 0 K", "program": "dft", "known_error": "In our tests of r²SCAN on nine mostly stiff crystals without moments, the gap's dE/d ln V was on average 1.0 eV from the measured one and its dE/dP 7 meV per GPa, though a soft crystal's error per GPa can be many times that."}, "notes": ["The remaining notes are on the crystal's structure and ground state.", "The gap in r²SCAN is typically 20 to 30% too narrow, by our tests."], "values": {"gap_slope_with_pressure_meV_per_GPa": 30.5, "gap_slope_with_log_volume_eV": -1.98, "least_direct_gap_slope_with_log_volume_eV": -1.95, "hydrostatic_bulk_modulus_GPa": 65.0}, "structure": {"cell": {"a": 5.143, "b": 7.753, "c": 7.911, "alpha": 92.6, "beta": 95.97, "gamma": 90.35}, "sites": [["Sr", "2i", 0.1988, 0.0241, 0.2705], ["Zr", "2i", 0.1614, 0.5268, 0.2224], ["P", "2i", 0.2847, 0.2492, 0.872], ["P", "2i", 0.2995, 0.7098, 0.6251], ["O", "2i", 0.0617, 0.6858, 0.7281], ["O", "2i", 0.0878, 0.2574, 0.7091], ["O", "2i", 0.192, 0.4175, 0.9663], ["O", "2i", 0.2387, 0.0872, 0.961], ["O", "2i", 0.2697, 0.5803, 0.4732], ["O", "2i", 0.3105, 0.8971, 0.5778], ["O", "2i", 0.4301, 0.7266, 0.1679], ["O", "2i", 0.4518, 0.3335, 0.2594]], "relaxed_in": "r²SCAN", "starting_structure": "a calculated one from the Materials Project"}, "ground_state": {"method": "r²SCAN", "program": "dft", "energy_above_hull_meV_per_atom": 5, "band_gap_eV": 4.86, "magnetic_order": "none"}, "notes_on_the_results": {"notes": ["With 2% less and more volume (steps of 0.02 in ln V), and the shape and atoms relaxed, the pressure changes by +1.37 and −1.23 GPa, which is a bulk modulus of 65.0 GPa. Each 1% of volume changes a by 0.15%, b by 0.32% and c by 0.53%, and the angles too.", "The r²SCAN gap changes by +38 meV when squeezed and by −41 meV when stretched, so dE/d ln V is −1.98 eV and dE/dP is 30.5 meV per GPa.", "The least direct gap changes by +37 meV when squeezed and by −41 meV when stretched, so its dE/d ln V is −1.95 eV and its dE/dP is 30.0 meV per GPa."]}, "run_times": {"this_property": ["r²SCAN relaxation in a fixed cell, 11 runs (24 atoms, 128 k-points): from 25 s (4 steps) to 49 s (6 steps) on 16 vCPUs, summing to 6.4 min.", "r²SCAN single point with band energies, 3 runs (24 atoms, 36 k-points, bands at 68 k-points): 9 to 14 s each on 16 vCPUs (AMD EPYC), summing to 33 s.", "Together these used 1.9 vCPU-hours."]}}